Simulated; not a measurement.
{"material": "amorphous Si₅₂Sr₃₅Al₁₃ oxide", "nominal_atomic_percent": {"Al": 5.03, "O": 61.32, "Si": 20.12, "Sr": 13.54}, "how_its_cells_were_made": "The learned potential PET-MAD-S 1.6 cooled 6 melts of about 100 atoms (starting temperature 3900 to 4400 K) at 87 to 96 K/ps, with its pressure corrected to DFT's, to 45% of their starting temperature, and then to 300 K in a few ps. VASP, in r²SCAN+rVV10 without spin, then relaxed each glass's atoms and volume at 0 K. Springs kept the hot anions from pairing. So fast a quench leaves more disorder than a real glass has, and the composition may really crystallise or unmix.", "cell": "Number 2 of 6. One cell's values scatter about the glass's.", "atoms_in_the_cell": {"Al": 4, "O": 60, "Si": 20, "Sr": 14}, "structure": {"method": "A learned potential's quench, last relaxed in r²SCAN+rVV10 by our DFT code.", "cubic_cell_side_angstrom": 11.468, "positions_angstrom": {"Al": [[10.01, 4.07, 6.78], [1.06, 6.72, 10.25], [5.81, 4.24, 3.74], [0.38, 10.78, 1.63]], "O": [[4.33, 8.48, 7.92], [9.83, 0.92, 8.43], [7.37, 10.02, 4.49], [2.4, 7.66, 10.93], [3.24, 7.56, 3.99], [1.17, 5.16, 11.11], [9.13, 5.55, 2.94], [7.35, 1.48, 7.47], [1.21, 11.11, 3.21], [6.5, 5.36, 2.52], [3.4, 10.89, 8.66], [3.61, 4.2, 10.31], [10.9, 7.17, 10.38], [11.0, 10.86, 5.26], [4.05, 2.38, 2.26], [1.97, 3.71, 8.35], [6.24, 6.87, 8.08], [1.61, 7.42, 1.89], [1.75, 5.4, 6.25], [2.85, 0.3, 0.61], [9.1, 0.68, 0.57], [10.2, 2.04, 2.72], [10.52, 10.1, 2.63], [6.05, 8.26, 5.92], [4.07, 4.58, 3.69], [5.85, 0.4, 1.77], [1.77, 2.74, 0.05], [6.43, 2.65, 3.26], [3.85, 10.29, 6.11], [3.58, 9.05, 1.4], [8.71, 8.08, 5.81], [9.95, 9.47, 9.38], [3.73, 1.95, 8.78], [1.02, 9.62, 0.56], [11.24, 4.71, 7.87], [8.26, 7.58, 10.26], [11.05, 4.25, 5.21], [7.92, 7.34, 1.34], [7.14, 9.59, 0.13], [6.7, 9.71, 8.11], [0.85, 8.73, 4.13], [9.61, 2.38, 6.13], [11.01, 6.83, 5.9], [4.46, 4.52, 7.92], [1.77, 9.11, 7.49], [1.48, 0.9, 9.81], [1.81, 6.3, 8.72], [6.29, 4.66, 5.31], [5.74, 7.35, 11.32], [9.62, 7.19, 8.1], [8.9, 5.39, 6.33], [10.33, 3.12, 0.33], [7.22, 7.45, 3.75], [3.06, 4.64, 1.37], [4.84, 0.74, 4.2], [1.61, 0.96, 7.22], [9.04, 3.42, 8.23], [1.66, 3.3, 3.21], [0.23, 0.84, 0.73], [0.96, 6.09, 3.85]], "Si": [[3.13, 3.62, 2.74], [2.17, 8.55, 0.8], [7.38, 8.51, 4.97], [0.41, 5.62, 5.29], [1.32, 5.1, 7.81], [3.23, 9.68, 7.45], [5.98, 8.38, 7.6], [9.7, 7.9, 9.57], [8.88, 1.9, 7.57], [1.71, 7.51, 3.52], [10.15, 1.75, 1.13], [9.51, 6.89, 6.54], [7.79, 6.37, 2.64], [1.72, 1.12, 11.43], [7.23, 7.97, 11.45], [2.42, 4.2, 11.42], [5.32, 1.47, 2.86], [3.54, 3.56, 8.77], [0.04, 10.15, 3.96], [2.53, 0.81, 8.5]], "Sr": [[0.5, 1.74, 4.81], [8.03, 10.65, 2.19], [4.8, 10.61, 11.44], [4.31, 6.65, 9.55], [4.33, 6.16, 5.81], [11.33, 10.47, 7.62], [11.09, 2.83, 9.59], [11.26, 4.74, 1.92], [6.9, 4.57, 7.59], [6.04, 11.39, 6.16], [3.52, 10.27, 3.76], [8.66, 3.41, 4.05], [4.52, 6.74, 1.91], [8.23, 10.97, 9.75]]}}, "density": {"method": "The volume that VASP's r²SCAN+rVV10 gave after the learned potential's quench.", "known_error": "It was 4% from the measured density (root mean square) in 45 oxide glasses and dense films.", "g_per_cm3": 3.14}, "thermal_conductivity": {"method": "Calculated by the harmonic theory of Allen and Feldman, in r²SCAN+rVV10 without spin, by our plane-wave PAW DFT code. That relaxed the cell's atoms again at its volume, to 0.003 eV/Å, and found its force constants by perturbation theory, at 500 eV and Γ. They were interpolated to 4×4×4 wavevectors, with the long-ranged forces of the Born charges. A mode's diffusivity sums its couplings to the others by the heat flux, and we gave that sum's delta function a Gaussian's standard deviation of 1.3 meV, which is four spacings of the lower half of the modes. The modes have Bose–Einstein statistics, and the structure is frozen at every temperature. Anharmonicity, the long free paths of sound waves, any electrons' heat and a film's interfaces are left out.", "known_error": "It usually reads low, and it failed its check on films. For about 55 bulk oxide glasses at room temperature, it gave a median 0.8 of the measured value, and 0.65 to 1.1 for eight in ten. About a quarter of those were measured as diffusivities, which we multiplied by our own heat capacities. For 19 oxide and nitride films the median was 0.8 too, but that range was 0.5 to 1.6, and it predicted the changes between one laboratory's films no better than assuming none. In–Zn and In–Ga–Zn oxides read 0.45 to 0.75, and no oxide of Hf or Zr could be checked. Other temperatures are nearly unchecked, and the cold values can be much lower still, as Si₃N₄'s was at 100 K.", "cautions": ["Some of these results are doubtful; see the notes after them."], "at_300_k_w_per_m_k": 0.595, "along_x_y_and_z_at_300_k_w_per_m_k": [0.525, 0.608, 0.652], "by_temperature_w_per_m_k": {"100 K": 0.36, "150 K": 0.455, "200 K": 0.518, "250 K": 0.562, "300 K": 0.595, "400 K": 0.64, "500 K": 0.668, "600 K": 0.687}, "notes_on_the_results": {"cautions": ["In this cell, some interpolated modes away from Γ are imaginary, and are left out."]}}, "dielectric_response": {"method": "Perturbation theory in r²SCAN+rVV10 by our DFT code, on a shifted 2×2×2 mesh, with the ions' part from the harmonic modes at Γ. One soft mode can dominate that part in a cell.", "known_error": "These weren't themselves checked against measurements. In 356 oxide cells both constants were a median 2% above those of a method in VASP, whose static constant erred by about 25% against measured oxides. That one was 1.6 to 1.8 times too high for five of nine films with much La or Zr, and only 0.4 to 0.6 of the four highest measured constants, those of Nb₂O₅, SrTa₂O₆, LaLuO₃ and a bismuth borate.", "electronic_dielectric_constant": 2.49, "static_dielectric_constant": 8.53, "mean_born_charges_e": {"Al": 2.53, "O": -1.74, "Si": 3.02, "Sr": 2.4}}, "run_times": ["r²SCAN+rVV10 relaxation, perturbation theory with a field and Allen–Feldman sums in our DFT code (98 atoms): 440 s on 16 vCPUs (AMD EPYC)."]}